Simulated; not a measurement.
{"formula": "KAgHfSe2S", "space_group": "P2_1/m", "property": "effective masses", "method": {"name": "r²SCAN+rVV10 without spin–orbit coupling or phonons, as the bare bands' conductivity masses, averaged over each edge's carriers at 300 K", "program": "The DFT code and BoltzTraP2 26.3.1", "known_error": "In our tests against HSE06 with spin–orbit coupling, r²SCAN's mean masses were 8% off for the electrons of 12 semiconductors and 13% off for the holes of nine, which were mostly too light."}, "notes": ["A carrier's mass is the harmonic mean over directions.", "The distance to the next band is the least at one k-point, among the states within 0.1 eV of the edge.", "Coordinates of k are in the reciprocal axes of the conventional cell.", "The remaining notes are on the crystal's structure and ground state.", "r²SCAN+rVV10 puts Cu's and Ag's filled d levels too high, so such a compound's gap is typically 0.6 to 1.1 eV too narrow, and can close."], "structure": {"cell": {"a": 7.963, "b": 3.909, "c": 9.939, "beta": 109.3}, "sites": [["K", "2e", 0.2291, 0.25, 0.188], ["Ag", "2e", 0.4302, 0.25, 0.897], ["Hf", "2e", 0.8071, 0.25, 0.337], ["Se", "2e", 0.4121, 0.25, 0.6337], ["Se", "2e", 0.9452, 0.25, 0.6302], ["S", "2e", 0.7704, 0.25, 0.0769]], "relaxed_in": "r²SCAN+rVV10", "starting_structure": "a calculated one from the Open Quantum Materials Database"}, "values": {"electron_mass_mₑ": 0.64, "electron_masses_by_direction_mₑ": {"along b": 0.33, "at 4° from a": 0.74, "at 4° from the normal to the ab plane": 3.9}, "electron_density_of_states_mass_mₑ": 0.88, "effective_density_of_conduction_states_at_300_K_per_cm3": 2.1e+19, "conduction_bottom_at": "zone-boundary point k = (0, 0, 0.5)", "distance_to_the_next_conduction_band_eV": 0.27, "hole_mass_mₑ": 0.68, "hole_masses_by_direction_mₑ": {"along b": 0.28, "along [101]": 1.3, "at 15° from [10−1]": 9.4}, "hole_density_of_states_mass_mₑ": 1.2, "effective_density_of_valence_states_at_300_K_per_cm3": 3.5e+19, "valence_top_at": "Γ", "distance_to_the_next_valence_band_eV": 0.14}, "ground_state": {"method": "r²SCAN+rVV10", "program": "dft", "energy_above_hull_meV_per_atom": 30, "magnetic_order": "none"}, "run_times": {"this_property": ["r²SCAN+rVV10 single point with band energies, 6 runs (12 atoms, 36 k-points): from 13 s (bands at 164 k-points) to 32 s (bands at 320 k-points) on 16 vCPUs (Intel Xeon), summing to 2.3 min.", "BoltzTraP2, band interpolation and Boltzmann transport (12 atoms, 5 bands, 704 irreducible k-points): 17 s on 4 vCPUs (AMD EPYC).", "Together these used 38 vCPU-minutes."]}}